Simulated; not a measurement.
{"formula": "KSn2(PO4)3", "space_group": "R-3", "property": "Bader charges", "method": {"name": "r²SCAN, with Bader's analysis of the density", "program": "our DFT code", "known_error": "In our tests on over 100 crystals, our DFT code's and VASP's mean charges of an element differed by 0.01 e in the median, and by about 0.3 e at most, in perchlorates, where our DFT code's match a calculation with all the electrons."}, "notes": ["A Bader charge is not an oxidation state: in a salt it's usually smaller, and in an alloy it also counts how the atoms share the space.", "Our own script averages the atoms' charges, and gives any maximum of the density on a bond between two like atoms of a non-metal or metalloid to those atoms.", "The values leave out spin–orbit coupling.", "The remaining notes are on the crystal's structure and ground state.", "The gap in r²SCAN is typically 20 to 30% too narrow, by our tests."], "structure": {"cell": {"a": 8.362, "c": 23.667}, "sites": [["K", "3a", 0, 0, 0], ["K", "3b", 0, 0, 0.5], ["Sn", "6c", 0, 0, 0.1478], ["Sn", "6c", 0, 0, 0.3462], ["P", "18f", 0.0002, 0.29, 0.2505], ["O", "18f", 0.0261, 0.2134, 0.1947], ["O", "18f", 0.032, 0.8298, 0.0926], ["O", "18f", 0.0762, 0.8582, 0.3995], ["O", "18f", 0.085, 0.8556, 0.7025]], "relaxed_in": "r²SCAN", "starting_structure": "a measured one from the Crystallography Open Database"}, "values": {"mean_charges_e": {"K": 0.9, "Sn": 2.77, "P": 3.91, "O": -1.51}, "mean_basin_volumes_Å3": {"K": 19.7, "Sn": 9.5, "P": 2.7, "O": 16.0}}, "ground_state": {"method": "r²SCAN", "program": "our DFT code", "energy_above_hull_meV_per_atom": 0, "magnetic_order": "none"}, "run_times": {"this_property": ["Our DFT code, r²SCAN single point with Bader charges (36 atoms, 98 k-points): 26 s on 16 vCPUs (AMD EPYC)."]}}